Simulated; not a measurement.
{"formula": "C12H8Br2MnN4", "space_group": "Pnnm", "property": "electric field gradients and quadrupole couplings", "method": {"name": "r²SCAN+rVV10", "program": "dft", "known_error": "In our tests on 74 crystals, none a known magnet or with a U, 83 quadrupole couplings lay typically 10% from the measured ones, but small ones can be far off, and in four salts with nearly degenerate d orbitals Fe's Mössbauer splittings were mostly 1.6 to 3 times too large."}, "notes": ["The gradients are for atoms at rest. Vzz is the tensor's principal value of largest size. A coupling is the size of eQVzz/h, for the isotope's tabulated quadrupole moment Q (Stone, IAEA, INDC(NDS)-0833, 2021). A site's number counts its element's sites in the structure's order.", "The gradients are those of the magnetic state, whose order, uneven filling of the orbitals or slight distortion can give a site a gradient or an asymmetry that the structure's symmetry forbids. Where it makes a site's atoms differ, the largest is given. An NQR line leaves out the hyperfine field of that order, which would split it.", "Our tests had no ²H, and no ¹⁴N in a molecule. Where water or a CH₃, NH₃ or NH₄ group turns, a measured coupling is an average, and can be far smaller.", "The remaining notes are on the crystal's structure and ground state.", "Without a U, the gap in r²SCAN+rVV10 of a compound with moments on an open d shell can be several times too narrow.", "r²SCAN+rVV10 can choose the wrong magnetic order, or give one to a crystal that really has none."], "structure": {"cell": {"a": 7.034, "b": 27.016, "c": 3.757}, "sites": [["Mn", "2a", 0, 0, 0], ["C", "4g", -0.0037, 0.2032, 0], ["C", "4g", 0.0423, 0.1147, 0], ["C", "4g", 0.1221, 0.162, 0], ["C", "4g", 0.3201, 0.1669, 0], ["C", "4g", 0.3371, 0.0783, 0], ["C", "4g", 0.4273, 0.1239, 0], ["N", "4g", 0.1151, 0.7653, 0], ["N", "4g", 0.1474, 0.0737, 0], ["H", "4g", 0.1103, 0.8904, 0], ["H", "4g", 0.3848, 0.2031, 0], ["H", "4g", 0.418, 0.0442, 0], ["H", "4g", 0.4191, 0.8746, 0], ["Br", "4g", 0.2604, 0.4669, 0]], "relaxed_in": "r²SCAN+rVV10", "starting_structure": "a measured one from the Crystallography Open Database"}, "values": {"sites": {"Mn": {"Vzz_1e21_V_per_m2": -3.96, "asymmetry": 0.06, "isotope": "55Mn", "quadrupole_coupling_size_MHz": 31.6, "highest_NQR_line_MHz": 9.47}, "C1": {"Vzz_1e21_V_per_m2": -3.47, "asymmetry": 0.03}, "C2": {"Vzz_1e21_V_per_m2": 3.17, "asymmetry": 0.65}, "C3": {"Vzz_1e21_V_per_m2": -1.98, "asymmetry": 0.2}, "C4": {"Vzz_1e21_V_per_m2": 4.26, "asymmetry": 0.29}, "C5": {"Vzz_1e21_V_per_m2": 3.72, "asymmetry": 0.76}, "C6": {"Vzz_1e21_V_per_m2": 2.97, "asymmetry": 0.04}, "N1": {"Vzz_1e21_V_per_m2": -8.28, "asymmetry": 0.11, "isotope": "14N", "quadrupole_coupling_size_MHz": 4.09, "highest_NQR_line_MHz": 3.18}, "N2": {"Vzz_1e21_V_per_m2": -7.33, "asymmetry": 0.2, "isotope": "14N", "quadrupole_coupling_size_MHz": 3.62, "highest_NQR_line_MHz": 2.9}, "H1": {"Vzz_1e21_V_per_m2": 2.82, "asymmetry": 0.09, "isotope": "2H", "quadrupole_coupling_size_MHz": 0.195, "highest_NQR_line_MHz": 0.15}, "H2": {"Vzz_1e21_V_per_m2": 2.79, "asymmetry": 0.06, "isotope": "2H", "quadrupole_coupling_size_MHz": 0.193, "highest_NQR_line_MHz": 0.147}, "H3": {"Vzz_1e21_V_per_m2": 2.77, "asymmetry": 0.07, "isotope": "2H", "quadrupole_coupling_size_MHz": 0.191, "highest_NQR_line_MHz": 0.147}, "H4": {"Vzz_1e21_V_per_m2": 2.95, "asymmetry": 0.05, "isotope": "2H", "quadrupole_coupling_size_MHz": 0.204, "highest_NQR_line_MHz": 0.156}, "Br": {"Vzz_1e21_V_per_m2": -11.2, "asymmetry": 0.04, "Vzz_axis": "at 87° to its shortest bond (to Mn)", "isotope": "79Br", "quadrupole_coupling_size_MHz": 83.6, "highest_NQR_line_MHz": 41.8}}}, "ground_state": {"method": "r²SCAN+rVV10", "program": "dft", "energy_above_hull_meV_per_atom": 280, "magnetic_order": "antiferromagnetic"}, "notes_on_the_results": {"notes": ["Among the atoms of Br, Vzz lies along 2 different directions.", "By Löwdin's projections, Br's p orbital along the axis of Vzz holds 1.94 electrons, and the two across it 1.86 each on average. These counts move charge from anions to cations, so they compare only between sites with like neighbours, and to about 0.03 electron. In our tests an imbalance of under 0.2 electron followed the gradient poorly.", "The remaining notes are on the crystal's structure and ground state.", "Its volume ends 5% smaller than in the measured structure from which it began. The calculation leaves out thermal and zero-point expansion."]}, "run_times": {"this_property": ["r²SCAN+rVV10 single point with electric field gradients (108 atoms, 40 k-points, spin-polarised): 3.8 min on 16 vCPUs (AMD EPYC).", "r²SCAN+rVV10 single point (108 atoms, 40 k-points, spin-polarised): 4.8 min on 16 vCPUs (AMD EPYC).", "Together these used 2.3 vCPU-hours."]}}